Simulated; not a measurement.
{"formula": "Sr2NiHfS5", "space_group": "Cmc2_1", "property": "magnetic ground state among collinear orders", "method": {"name": "r²SCAN", "program": "dft", "known_error": "On insulators without a U in our tests, it told rightly whether a magnet has a net moment or is an antiferromagnet in 124 of 135, missed measured ordered moments by 0.4 μB on average, and gave an order to 9 of 22 that really have none. Its competing phases and elements may have used any of our builds. Put on one zero, their energies agreed within 0.13 meV per atom in nine of ten, but about one magnetic run in fifty ended in another state."}, "notes": ["The moments are spins alone, and a site's is that within a sphere whose radius is about 0.4 of its atom's shortest bond.", "A label such as S3 counts that element's sites, in the structure's order.", "The values with spin–orbit coupling rest on a further run, with no atom moved and the spins started along c. All the others leave it out.", "r²SCAN's large moments can open a gap in a chalcogenide or pnictide of Fe, Co or Ni that is really a metal, as FeSe is, though a real gap may also be over twice as wide."], "caution": "Some of these results are doubtful; see the notes after them.", "structure": {"cell": {"a": 3.927, "b": 16.965, "c": 12.14}, "sites": [["Sr", "4a", 0, 0.1196, 0], ["Sr", "4a", 0, 0.1135, 0.3606], ["Ni", "4a", 0, 0.437, 0.1149], ["Hf", "4a", 0, 0.2007, 0.6956], ["S", "4a", 0, 0.0498, 0.7004], ["S", "4a", 0, 0.295, 0.3355], ["S", "4a", 0, 0.3076, 0.0526], ["S", "4a", 0, 0.3469, 0.6821], ["S", "4a", 0, 0.4974, 0.95]], "relaxed_in": "r²SCAN", "starting_structure": "a calculated one from the Alexandria database"}, "values": {"magnetic_order": "antiferromagnetic", "kind_of_order_is_decided_in_this_method": true, "net_moment_μB_per_formula_unit": 0.0, "site_moments_μB": {"Ni": [1.29, -1.29], "S3": [0.08, -0.08], "S5": [0.08, -0.08]}, "with_spin_orbit": {"sizes_of_spin_moments_μB": {"Ni": 1.28}}, "without_it_on_the_same_k_points": {"sizes_of_spin_moments_μB": {"Ni": 1.29}}, "list_of_orders": [{"order": "the ground state's order (spins opposed in all of the Ni–Ni pairs at 3.87 Å, none at 6.46 Å and half at 8.72 Å)", "energy_meV_per_magnetic_atom": -26}, {"order": "spins opposed in all of the Ni–Ni pairs at 3.87 Å, all at 6.46 Å and half at 8.72 Å", "energy_meV_per_magnetic_atom": -21}, {"order": "spins opposed in all of the Ni–Ni pairs at 3.87 Å, half at 6.46 Å and half at 8.72 Å", "energy_meV_per_magnetic_atom": -18.9}, {"order": "spins opposed in none of the Ni–Ni pairs at 3.87 Å, all at 6.46 Å and none at 8.72 Å", "energy_meV_per_magnetic_atom": -12.6}, {"order": "parallel spins", "energy_meV_per_magnetic_atom": 0}]}, "ground_state": {"method": "r²SCAN", "program": "dft", "energy_above_hull_meV_per_atom": 52}, "notes_on_the_results": {"notes": ["By their coarse meshes of k-points, the list's energies can be several meV off.", "Spins are opposed in all of the Ni–Ni pairs at 3.93 Å. The spins form alternating (110) layers, 3.8 Å apart.", "This is the lowest state found from ten collinear starts. The list's distances and energies, per Ni, are from rougher runs with fewer k-points, on the structure relaxed from parallel spins. With the two compared states relaxed and with the full k-points, this state lies 51 meV per Ni below parallel spins. The list leaves out further states, from −12.4 up. In the list, the states at −12.6 and 0 are metals."]}}